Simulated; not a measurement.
{"formula": "YbO(OH)", "space_group": "P2_1/m", "property": "altermagnetism and spin splitting", "method": {"name": "r²SCAN", "program": "dft", "known_error": "Its classing of a given order agreed with a second analysis for all 137 antiferromagnets in our tests, so it is as sure as the calculated order and structure."}, "notes": ["These values belong to the calculated collinear order, which may well not be the real one, and another order would have others.", "The values leave out spin–orbit coupling.", "The remaining notes are on the crystal's structure and ground state.", "r²SCAN binds trivalent Yb too weakly, by about 0.6 eV for each Yb atom beyond its usual error, and divalent YbCl₂ by 0.4, in our tests against measurement. It also puts Yb's filled 4f levels too high, which narrows the gap of a compound of divalent Yb or closes it.", "Beside the open 4f shell of trivalent Ce, Eu or Yb, the gap in r²SCAN usually opens at the 4f levels, and was 4 to 8 times too narrow in our tests on five oxides.", "With spin–orbit coupling a gap in r²SCAN is usually too narrow, so it needn't be nearer the real one than the gap without.", "r²SCAN can choose the wrong magnetic order, or give one to a crystal that really has none."], "caution": "The crystal's structure or ground state is in some doubt; see the notes after the results.", "values": {"is_altermagnet": false, "largest_spin_moment_within_a_sphere_μB": 0.93}, "structure": {"cell": {"a": 4.26, "b": 3.563, "c": 5.839, "beta": 109.07}, "sites": [["Yb", "2e", 0.1696, 0.25, 0.3116], ["O", "2e", 0.7335, 0.25, 0.4453], ["O", "2e", 0.7512, 0.25, 0.9365], ["H", "2e", 0.5186, 0.25, 0.9188]], "relaxed_in": "r²SCAN", "starting_structure": "a calculated one from the Materials Project"}, "ground_state": {"method": "r²SCAN", "program": "dft", "energy_above_hull_meV_per_atom": 0, "magnetic_order": "antiferromagnetic", "kind_of_order_is_decided_in_this_method": false}, "notes_on_the_results": {"notes": ["In the calculated order, spins are parallel out to 3.56 Å, and opposed in all of the Yb–Yb pairs at 3.88 Å and in none at 4.26 Å. The real crystal's pattern can be another.", "It isn't an altermagnet, since a translation takes one spin's atoms to the other's, which makes the two spins' bands the same at every k-point. None of the orders that were searched is one.", "The remaining notes are on the crystal's structure and ground state.", "Learned potentials relaxed some other structures of this formula and put them higher, and DFT didn't calculate them, so one may still be lower.", "The magnetic order is undecided, since the lowest states are too close to rank with confidence."]}}